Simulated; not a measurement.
{"formula": "Bi4Ru2O11", "space_group": "P-1", "property": "electronic permittivity and Born charges", "method": {"name": "HSE06 perturbation theory, with the ions held, on the structure from r²SCAN, in its magnetic order", "program": "dft", "known_error": "In our tests of HSE06 on 15 magnetic insulators, beside four in which it gave no value or didn't finish, the electronic permittivity was typically 6% from the measured one, and no crystal's mean error was much over 10%, except in two compounds of Eu, whose values were 20 and 51% too high, but no tested crystal had a moment on a 4d or 5d metal."}, "notes": ["The indices and the reflectance, at normal incidence, hold well below the gap and above the vibrations, and the polarisability is by Clausius and Mossotti's relation. A single permittivity is a mean over directions, and the single index and the reflectance follow from the mean electronic permittivity. The principal indices are listed lowest first, and the birefringence is their spread.", "Tensors have x along a and y in the plane of a and b, and a Born tensor is that of the atom at its site's listed position, with a row for each direction of the field. An element's sites are numbered in the structure's order.", "The structure's stability wasn't tested in HSE06.", "The values leave out spin–orbit coupling.", "The remaining notes are on the crystal's structure and ground state.", "The magnetic orders were compared without spin–orbit coupling, which is strong on Ru, and can change which is lowest.", "r²SCAN can choose the wrong magnetic order, or give one to a crystal that really has none."], "caution": "Some of these results are doubtful; see the notes after them.", "values": {"electronic_permittivity": 9.08, "refractive_index": 3.01, "principal_refractive_indices": [2.971, 2.987, 3.081], "birefringence": 0.11, "reflectance_below_the_gap": 0.252, "electronic_polarisability_Å3_per_formula_unit": 41.0, "electronic_permittivity_tensor": [[8.96, -0.04, -0.26], [-0.04, 8.92, 0.04], [-0.26, 0.04, 9.36]], "born_charges_e": [{"site": "Bi1", "mean": 5.12, "tensor": [[5.75, 0.09, -1.27], [0.03, 5.89, 0.01], [-0.68, 0.15, 3.72]]}, {"site": "Bi2", "mean": 4.96, "tensor": [[6.35, -0.11, -0.37], [-0.06, 4.71, -0.06], [-0.33, -0.15, 3.82]]}, {"site": "Bi3", "mean": 5.17, "tensor": [[4.76, 0.07, -0.49], [0.2, 4.87, 0.44], [-0.3, 0.61, 5.87]]}, {"site": "Bi4", "mean": 5.19, "tensor": [[4.91, -0.16, 0.1], [-0.3, 4.87, -0.51], [0.58, -0.42, 5.78]]}, {"site": "Ru1", "mean": 9.21, "tensor": [[8.63, 0.8, 0.62], [1.65, 9.22, -0.83], [-0.36, 0.47, 9.76]]}, {"site": "Ru2", "mean": 8.77, "tensor": [[8.38, -0.84, 0.37], [-1.71, 9.16, 0.94], [-0.01, -0.43, 8.76]]}, {"site": "O1", "mean": -3.25, "tensor": [[-3.26, 0.13, -0.11], [0.32, -2.47, -0.13], [-0.39, -0.06, -4.02]]}, {"site": "O2", "mean": -3.15, "tensor": [[-2.63, -0.11, 0.36], [-0.23, -2.98, 0.2], [0.12, -0.03, -3.82]]}, {"site": "O3", "mean": -3.49, "tensor": [[-6.09, 0.93, -0.61], [0.33, -3.19, 0.22], [0.4, -0.07, -1.19]]}, {"site": "O4", "mean": -3.42, "tensor": [[-5.97, -0.8, -0.43], [-0.28, -3.26, -0.18], [0.78, 0.1, -1.03]]}, {"site": "O5", "mean": -3.58, "tensor": [[-5.03, -0.66, 0.06], [-1.1, -2.67, -0.04], [-1.28, 0, -3.04]]}, {"site": "O6", "mean": -3.61, "tensor": [[-4.96, 0.55, -0.12], [0.97, -2.74, 0.12], [-1.1, 0.04, -3.14]]}, {"site": "O7", "mean": -3.84, "tensor": [[-2.72, 0.09, 0.1], [0.04, -7.03, 0.1], [0.42, -0.11, -1.77]]}, {"site": "O8", "mean": -3.51, "tensor": [[-2.13, 0.25, 0.62], [0.28, -2.61, -0.19], [0.64, -0.84, -5.77]]}, {"site": "O9", "mean": -3.23, "tensor": [[-2.38, -0.18, 0.4], [-0.26, -2.38, 0.1], [0.11, 0.52, -4.94]]}, {"site": "O10", "mean": -3.81, "tensor": [[-2.49, -0.09, -0.06], [0, -7.93, -0.09], [-0.08, 0.19, -1.0]]}, {"site": "O11", "mean": -3.52, "tensor": [[-1.13, 0.03, 0.82], [0.09, -1.45, -0.09], [1.48, 0.04, -8.0]]}]}, "structure": {"cell": {"a": 6.494, "b": 7.497, "c": 9.854, "alpha": 79.18, "beta": 88.64, "gamma": 89.96}, "sites": [["Bi", "2i", 0.0232, 0.0493, 0.3218], ["Bi", "2i", 0.1026, 0.5476, 0.3318], ["Bi", "2i", 0.2558, 0.3739, 0.0183], ["Bi", "2i", 0.253, 0.8753, 0.0216], ["Ru", "2i", 0.431, 0.2041, 0.6857], ["Ru", "2i", 0.4347, 0.7032, 0.6885], ["O", "2i", 0.0371, 0.0882, 0.1052], ["O", "2i", 0.0831, 0.6142, 0.1139], ["O", "2i", 0.1404, 0.2465, 0.6502], ["O", "2i", 0.1391, 0.668, 0.6744], ["O", "2i", 0.2725, 0.2744, 0.268], ["O", "2i", 0.2764, 0.8449, 0.2659], ["O", "2i", 0.3481, 0.946, 0.7167], ["O", "2i", 0.3865, 0.1825, 0.8858], ["O", "2i", 0.4093, 0.6328, 0.896], ["O", "2i", 0.5044, 0.5428, 0.3267], ["O", "2i", 0.492, 0.7866, 0.5011]], "relaxed_in": "r²SCAN", "starting_structure": "a guess, made by putting other elements into another crystal's structure, and relaxing or resizing it with learned potentials"}, "ground_state": {"method": "r²SCAN", "program": "dft", "energy_above_hull_meV_per_atom": 2, "magnetic_order": "antiferromagnetic"}, "notes_on_the_results": {"notes": ["Those differ slightly, which adds to the error of any difference between the runs, and can by itself fail a check.", "The field's first k-mesh was too coarse, so HSE06's response is from a finer one.", "Where the gap without exact exchange is narrow or closed, as it is here, HSE06's electronic permittivity can be far off. In our test on PbS, as HSE06 relaxed it, it was 24% too low.", "The remaining notes are on the crystal's structure and ground state.", "The ground state's band edges weren't searched for again with spin–orbit coupling, so its gap with that may be too wide.", "Without a U, the gap in r²SCAN of a compound with moments on an open d shell can be several times too narrow."]}, "run_times": {"this_property": ["HSE06 single point (68 atoms, 12 k-points, spin-polarised): 7.7 min on 16 vCPUs (AMD EPYC).", "HSE06 DFPT permittivity and Born charges with their ground state (68 atoms, 12 k-points, spin-polarised): 4.6 h on 32 vCPUs (Intel Xeon).", "PBEsol+U single point, 7 runs (68 atoms, spin-polarised): from 18 s (12 k-points) to 48 s (48 k-points) on 16 vCPUs (AMD EPYC), summing to 3.0 min.", "PBEsol+U search for the lowest filling of the orbitals (68 atoms, 4 k-points, spin-polarised, light settings): 62 s on 16 vCPUs (AMD EPYC).", "PBEsol+U single point with band energies, 3 runs (68 atoms, 48 k-points, spin-polarised): from 42 s (bands at 15 k-points) to 3.5 min (bands at 116 k-points) on 16 vCPUs (AMD EPYC), summing to 7.0 min.", "HSE06 DFPT permittivity and Born charges with their ground state (68 atoms, 40 k-points, further k-points of its own for the field's response, spin-polarised): 5.1 h on 32 vCPUs (AMD EPYC).", "Together these used 317 vCPU-hours."]}}